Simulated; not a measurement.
{"what": "the O 1s XPS line, atom by atom", "series": ["the O 1s line in this stack, by the atom's bonds and depth, with typical atoms of the commonest and the most unlike bondings", "the core lines of monoclinic HfO₂(001) between electrodes, by the electrode", "the O 1s line of O in each bonding at an interface, from that of the monoclinic HfO₂(001) there, by the stack"], "stack": "monoclinic HfO₂(001) between TaN(001) electrodes", "model": "The clean cell has 310 atoms and an area of 132 Å², with sides of 11.5 and 11.6 Å. It repeats the electrode and the oxide with no vacuum, so it's a shorted capacitor with two interfaces, whose outer planes of metal are 19.0 Å apart. The electrode is 5 atomic planes of stoichiometric rock-salt TaN(001). It's strained by +3.4% and +2.0% in the plane, to fit the oxide, which has r²SCAN's lattice. The oxide has its exact formula, with no further oxygen for the electrode. From interface 1 to 2, its planes of 10 cations have 12, 18, 20, 20, 20, 19 and 11 O atoms before, between and after them. The electrode has drawn O outwards, so that the oxide's outer layers are rebuilt and have O vacancies of their own. The learned potential PET-MAD annealed its faces from 2200 K, with springs that kept the electrode whole and the layers from mixing. r²SCAN took the lowest of 2 such stacks, tried 28 local disturbances on it (none of the last round lowered it by over 0.06 eV), and relaxed its atoms and period. It is one model, and a real interface has many structures. ", "method": "XPS binding energies by ΔSCF in VASP 6.6.1, with plane waves to 420 eV and PAW potentials, in the meta-GGA r²SCAN, the meta-GGA LAK and the GGA PBEsol, each self-consistent. A binding energy is the total energy with one core electron taken from one atom, less the ground state's, with the atoms held. The valence electrons relax about the hole. The hole is spherical and has no spin, and the other core electrons are frozen, so there are no multiplets, spin–orbit splittings, satellites or widths. The structures were relaxed beforehand in our DFT code's r²SCAN. The runs have the one k-point (¼, ¼, 0), 0.2 eV of Gaussian smearing and no spin. The electron goes to the Fermi level, so the cell stays neutral. The hole's periodic images are removed by this study's own model of a Gaussian charge between grounded plates, with the oxide's calculated optical permittivity. The metal's electrons screen the hole, partly on its own atom, whose gain is counted in the bands within about 1 eV of the Fermi level. Holes are made only in the metal and within about 5.5 Å of it, since in so small a cell a further one and its images can pull the oxide's conduction band down to the Fermi level. The PAW files are Hf_sv_GW, N, O and Ta_sv_GW. Where mixing didn't settle, a run went on by direct minimisation, and any error from FEXCP is that first try's.", "known_errors": "Against measurements, this study's HSE06 values (r²SCAN's at metals) were off on average by 0.32 eV (28.4%) in 55 shifts of atoms at interfaces or defects (with the right sign in 50 of the 51 of 0.3 eV or more), 0.33 eV (12.1%) in 16 shifts between layers (with the right sign in 16 of the 16 of 0.3 eV or more) and 0.42 eV (42% of a typical shift of 1 eV) in 38 lines counted from another element's or from a metal's Fermi level. Our marks are 25% with nine right signs in ten for each of the first two groups, and 0.5 eV for the third. By those, the first misses. Without GeO₂'s values, whose miss led us to change Ge's PAW file, the first group was 0.29 eV (26.6%) off, and the first misses. 49 more measured values have no calculated one. A measured peak's assignment to a bonding is itself often inferred, and some were measured on another shell, as Ga's and Ge's 3d. Of the shifts in the first two groups, O's 12 were 0.50 eV (32.1%) off. As a test of the frozen core, HSE06's shifts between gas molecules were set against all-electron ΔSCF in PySCF: O 1s was, on average over 15 shifts, 0.02 eV (1%) off. The oxide's binding energies include this model's interface dipole, and are probably too high: against 18 measurements, such stacks' barriers for electrons in our DFT code's HSE06 were 0.8 eV off on average (25%) with oxidised interfaces and 1.3 eV (42%) with stoichiometric ones, mostly too low. In r²SCAN, in two stacks on Ru, a 4 × 4 mesh of k-points lowered the metal's line by 0.12 to 0.13 eV, which can be most of a metal atom's shift, and six of the oxide's by up to 0.06 eV (6% of a shift of 1 eV). In four stacks, twice the area moved eight of the oxide's lines by −0.07 to +0.12 eV. It raised most those whose hole draws part of an electron into the oxide, as happens where the barrier is low. ", "conventions": "A shift is positive where the binding energy is higher, and counts from a layer's mean line in the clean stack: O 1s from that of the monoclinic HfO₂(001). A mean line is that of the layer's regular inner atoms, with their mean initial state and the mean screening of up to three of them. In the oxide they are those 3 to 5.5 Å from the metal, which screens them more than it would a thick film, and so unevenly that this zero is uncertain by a few tenths of an eV. A shift's initial-state part is that of the core's Kohn–Sham level in the ground state, and its final-state part is the rest, which comes from how the hole is screened. Each binding energy is calculated as a difference from the same line in a gas, and put on an absolute scale by the measured O 1s at 539.9 eV in H₂O (as given in Huang, J. Chem. Theory Comput., 20, 7990, 2024). A shift uses no measured value. Bader charges are our DFT code's, in r²SCAN, without the hole. Atoms keep their numbers in the clean stack. A depth counts from the plane that divides two layers, which an interface's own atoms can lie on either side of.", "mean_lines": [{"line": "O 1s", "layer": "monoclinic HfO₂(001)", "inner_atoms": 36, "of_which_a_hole_counts_in_the_mean": 3, "shift_eV": "the zero", "O 1s binding energy from the Fermi level, eV": {"r²SCAN": 531.67, "LAK": 531.7, "PBEsol": 531.68}, "standard_deviation_of_their_initial_state_shifts_in_PBEsol_eV": 0.31, "part of the line that is screening by the other layers, in the continuum model, eV": -0.33}], "atoms_with_a_hole": [{"atom": "O272", "place": "4.6 Å into the monoclinic HfO₂(001) from the electrode's outer plane at interface 2", "bonds_angstrom": {"Hf266": 2.157, "Hf263": 2.178, "Hf297": 2.292, "Hf292": 2.3}, "bader_charge": -1.38, "O 1s shift, eV": {"r²SCAN": -0.05, "LAK": -0.08, "PBEsol": -0.05}, "parts_of_PBEsol's_shift_eV": {"initial_state": 0.05, "final_state": -0.1}, "O 1s binding energy from the Fermi level, eV": {"r²SCAN": 531.61, "LAK": 531.62, "PBEsol": 531.62}, "its_gain_of_electrons_with_the_hole_in_r²SCAN": 0.0}, {"atom": "O287", "place": "3.6 Å into the monoclinic HfO₂(001) from the electrode's outer plane at interface 2", "bonds_angstrom": {"Hf297": 1.961, "Hf293": 2.029, "Hf267": 2.217}, "bond_angles_degrees": [95, 121, 138], "bader_charge": -1.33, "O 1s shift, eV": {"r²SCAN": 0.31, "LAK": 0.33, "PBEsol": 0.28}, "parts_of_PBEsol's_shift_eV": {"initial_state": 0.29, "final_state": -0.01}, "O 1s binding energy from the Fermi level, eV": {"r²SCAN": 531.98, "LAK": 532.03, "PBEsol": 531.96}, "its_gain_of_electrons_with_the_hole_in_r²SCAN": 0.0}, {"atom": "O288", "place": "3.4 Å into the monoclinic HfO₂(001) from the electrode's outer plane at interface 2", "bonds_angstrom": {"Hf294": 1.996, "Hf268": 2.043, "Hf298": 2.121}, "bond_angles_degrees": [113, 117, 130], "bader_charge": -1.34, "O 1s shift, eV": {"r²SCAN": -0.38, "LAK": -0.41, "PBEsol": -0.36}, "parts_of_PBEsol's_shift_eV": {"initial_state": -0.46, "final_state": 0.1}, "O 1s binding energy from the Fermi level, eV": {"r²SCAN": 531.29, "LAK": 531.28, "PBEsol": 531.32}, "its_gain_of_electrons_with_the_hole_in_r²SCAN": 0.0}, {"atom": "O303", "place": "3.2 Å into the monoclinic HfO₂(001) from the electrode's outer plane at interface 2", "bonds_angstrom": {"Hf293": 1.91, "Hf298": 1.938}, "bond_angles_degrees": [134], "bader_charge": -1.27, "O 1s shift, eV": {"r²SCAN": -0.74, "LAK": -0.72, "PBEsol": -0.73}, "parts_of_PBEsol's_shift_eV": {"initial_state": -0.76, "final_state": 0.03}, "O 1s binding energy from the Fermi level, eV": {"r²SCAN": 530.93, "LAK": 530.98, "PBEsol": 530.95}, "its_gain_of_electrons_with_the_hole_in_r²SCAN": 0.0}, {"atom": "O302", "place": "2.2 Å into the monoclinic HfO₂(001) from the electrode's outer plane at interface 2", "bonds_angstrom": {"Hf297": 2.108, "Hf292": 2.156, "Ta25": 2.227, "Hf299": 2.526}, "bader_charge": -1.42, "O 1s shift, eV": {"r²SCAN": 0.3, "LAK": 0.29, "PBEsol": 0.3}, "parts_of_PBEsol's_shift_eV": {"initial_state": 0.59, "final_state": -0.29}, "O 1s binding energy from the Fermi level, eV": {"r²SCAN": 531.97, "LAK": 531.98, "PBEsol": 531.97}, "its_gain_of_electrons_with_the_hole_in_r²SCAN": 0.0}, {"atom": "O309", "place": "2.0 Å into the monoclinic HfO₂(001) from the electrode's outer plane at interface 2", "bonds_angstrom": {"Hf300": 1.933, "Ta5": 2.106, "Hf294": 2.154}, "bond_angles_degrees": [106, 119, 131], "bader_charge": -1.33, "O 1s shift, eV": {"r²SCAN": -0.31, "LAK": -0.31, "PBEsol": -0.26}, "parts_of_PBEsol's_shift_eV": {"initial_state": -0.2, "final_state": -0.06}, "O 1s binding energy from the Fermi level, eV": {"r²SCAN": 531.36, "LAK": 531.39, "PBEsol": 531.42}, "its_gain_of_electrons_with_the_hole_in_r²SCAN": 0.0}, {"atom": "O307", "place": "1.8 Å into the monoclinic HfO₂(001) from the electrode's outer plane at interface 2", "bonds_angstrom": {"Hf292": 2.046, "Hf298": 2.12, "Ta22": 2.271, "Ta21": 2.493}, "bader_charge": -1.37, "O 1s shift, eV": {"r²SCAN": -0.24, "LAK": -0.28, "PBEsol": -0.16}, "parts_of_PBEsol's_shift_eV": {"initial_state": 0.2, "final_state": -0.36}, "O 1s binding energy from the Fermi level, eV": {"r²SCAN": 531.43, "LAK": 531.42, "PBEsol": 531.51}, "its_gain_of_electrons_with_the_hole_in_r²SCAN": 0.01}], "agreement_of_the_functionals_on_those_shifts": {"margin": 0.1, "all methods": {"on_each_atom's_sign": {"agree": 6, "disagree": 0, "too_close_to_tell": 1}, "on_each_pair's_order": {"agree": 18, "disagree": 0, "too_close_to_tell": 3}}, "LAK against r²SCAN": {"on_each_atom's_sign": {"agree": 6, "disagree": 0, "too_close_to_tell": 1}, "on_each_pair's_order": {"agree": 18, "disagree": 0, "too_close_to_tell": 3}, "mean_difference": -0.01, "mean_absolute_difference_as_percent_of_the_mean_size": 6.4, "mean_absolute_difference_in_changes_between_atoms_as_percent_of_their_mean_size": 6.5}, "PBEsol against r²SCAN": {"on_each_atom's_sign": {"agree": 6, "disagree": 0, "too_close_to_tell": 1}, "on_each_pair's_order": {"agree": 18, "disagree": 0, "too_close_to_tell": 3}, "mean_difference": 0.0186, "mean_absolute_difference_as_percent_of_the_mean_size": 8.2, "mean_absolute_difference_in_changes_between_atoms_as_percent_of_their_mean_size": 9.4}}, "PBEsol's initial-state shifts of all the O atoms, with no hole": [{"layer": "monoclinic HfO₂(001)", "bonded_to": "two Hf", "atoms": 1, "mean_eV": -0.76}, {"layer": "monoclinic HfO₂(001)", "bonded_to": "three Hf", "atoms": 53, "mean_eV": -0.15, "range_eV": [-0.48, 0.29]}, {"layer": "monoclinic HfO₂(001)", "bonded_to": "four Hf", "atoms": 43, "mean_eV": 0.27, "range_eV": [-0.16, 0.6]}, {"layer": "monoclinic HfO₂(001)", "bonded_to": "three Hf and one Ta", "atoms": 2, "mean_eV": 0.4, "range_eV": [0.21, 0.59]}, {"layer": "monoclinic HfO₂(001)", "bonded_to": "two Hf and one Ta", "atoms": 20, "mean_eV": -0.22, "range_eV": [-0.57, 0.1]}, {"layer": "monoclinic HfO₂(001)", "bonded_to": "two Hf and two Ta", "atoms": 1, "mean_eV": 0.2}], "median minutes for one hole on 32 CPUs, with each functional starting from the last one's orbitals": {"PBEsol": 16.0, "r²SCAN": 7.4, "LAK": 10.8}, "run_times": ["single points of the ground state in VASP, in PBEsol, then r²SCAN, then LAK (310 atoms): 1,639 s on 32 vCPUs (AMD EPYC).", "single points with a core hole in VASP, in PBEsol, then r²SCAN, then LAK, 7 runs (310 atoms): 1,576 to 2,567 s each on 32 vCPUs (AMD EPYC, Intel Xeon)."]}